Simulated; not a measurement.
{"formula": "Ca2Mg5Zn2Al", "space_group": "P4/mbm", "property": "Bader charges", "method": {"name": "r²SCAN, with Bader's analysis of the density", "program": "our DFT code", "known_error": "In our tests on over 100 crystals, our DFT code's and VASP's mean charges of an element differed by 0.01 e in the median, and by about 0.3 e at most, in perchlorates, where our DFT code's match a calculation with all the electrons."}, "notes": ["Sites are numbered by element in the order of the structure's list, and are given only where an element's atoms differ by 0.05 e or more.", "A Bader charge is not an oxidation state: in a salt it's usually smaller, and in an alloy it also counts how the atoms share the space.", "Our own script averages the atoms' charges, and gives any maximum of the density on a bond between two like atoms of a non-metal or metalloid to those atoms.", "Electrons between the atoms, as in an electride, count as an atom's unless the density has a maximum there."], "structure": {"cell": {"a": 10.126, "c": 4.492}, "sites": [["Ca", "4g", 0.1828, 0.6828, 0], ["Mg", "2c", 0, 0.5, 0.5], ["Mg", "8j", 0.0626, 0.2062, 0.5], ["Zn", "4g", 0.3906, 0.8906, 0], ["Al", "2a", 0, 0, 0]], "relaxed_in": "r²SCAN", "starting_structure": "a calculated one from the Alexandria database"}, "values": {"mean_charges_e": {"Ca": 1.28, "Mg": 0.85, "Zn": -2.42, "Al": -1.99}, "charges_of_unlike_sites_e": {"Mg1": 1.19, "Mg2": 0.77}, "mean_basin_volumes_Å3": {"Ca": 15.8, "Mg": 14.8, "Zn": 39.8, "Al": 45.2}}, "ground_state": {"method": "r²SCAN", "program": "our DFT code", "energy_above_hull_meV_per_atom": 84, "magnetic_order": "none"}, "run_times": {"this_property": ["Our DFT code, r²SCAN single point with Bader charges (20 atoms, 192 k-points): 24 s on 16 vCPUs (Intel Xeon)."]}}